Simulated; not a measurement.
{"reaction": "[Cr(NO₃)(H₂O)₅]²⁺ ⇌ [Cr(NO₃)(OH)(H₂O)₄]⁺ + H⁺", "what": "Loss of a proton from Cr(III) with 1 × nitrate, at a net charge of +2", "ligand": {"name": "nitrate", "as_a_neutral_molecule": "HNO₃", "SMILES_without_its_movable_protons,_and_with_its_donors_numbered": "[O-:1][N+]([O-:2])=[O:3]"}, "about": "An equilibrium in water at 25 °C and infinite dilution, of the sort that decides what wet etches, cleans and polishes dissolve and keep in solution. A complex here has one central atom, and is given in its lowest form found, with whatever number of bound waters that has. Ions and ligands are crossed to fill series, so many of these species would really precipitate, polymerise or react further, or form too slowly to be seen, and none of that is considered.", "series": ["Loss of a proton from M(III) with 1 × nitrate, at a net charge of +2", "Loss of a proton from Cr(III) with 1 × L, at a net charge of +2", "Loss of a proton from Cr(III) with n × nitrate, at a net charge of +3 − n", "Loss of a proton from Cr(III) with 1 × nitrate, at a net charge of q"], "method": {"solvent": "There are two models of the water, both inside a continuum. The fuller one gives each solute 12 explicit outer waters, beyond any that are bound to its centre. The other has no outer waters. The continuum has no hydrogen bonds, and hydrates small or highly charged ions too weakly, so without outer waters a reaction that neutralises charge is often too favourable by many powers of ten.", "structures": "The learned potential OrbMol-v2, with a cheap continuum and corrections from DFT, searched the number of bound waters, the donors, the protons' places, the shape and the conformation. The lowest forms were then relaxed in B3LYP-D4 by PySCF, in C-PCM water with SMD's radii, with def2-SVP on H to F, def2-TZVP on heavier atoms (less the main groups' f functions), and diffuse functions on N, chalcogens and halogens. They were ranked by their free energy in ωB97M-V, the main method, less 8 kJ/mol for each bound water, which is our estimate of its gain from outer waters. The lowest was given outer waters, as were any close second and any likely form with one or two more bound waters, which may last only among outer ones. The lowest of those was then taken, by that method and the potential's vibrations, or by DFT's own where those were in doubt. It's used in every method. The model with no outer waters uses the form from which that cluster was begun, which needn't be its own lowest. Except under its clusters, a species is described below as it is with no outer waters.", "outer_waters": "The learned potential searched about 250 arrangements of the outer waters on that form, and B3LYP-D4 relaxed the whole of the likeliest cluster in which the solute keeps its protons and ligands. Its vibrations are from one-sided differences of DFT's forces, less the potential's estimate of their anharmonic error. A solute X has the chemical potential of X(H₂O)₁₂, less that of (H₂O)₁₂ at a twelfth of the liquid's concentration. One minimum so stands for the liquid's many arrangements. Bound waters may come off as it relaxes, which leaves more than 12 outer ones, and those further ones are subtracted at water's own chemical potential. The solute's conformation isn't searched again among the waters, so it may keep an inner hydrogen bond that they would really open. A free ligand, or an ion with only water's ligands, usually has the mean of two or three independent searches. Any CCSD(T) value with outer waters is ωB97M-V's, plus what CCSD(T) changes in the reaction without them, in which each proton is for this counted as H₃O⁺ less H₂O. There is none if a species has another form among the waters.", "free_energies": "All methods share the terms for nuclear motion: a rigid rotor with B3LYP-D4's unscaled harmonic vibrations, from differences of its forces, with Grimme's free-rotor entropy for modes under about 100 cm⁻¹. Small imaginary wavenumbers, which waters' nearly free turns often give, count as real. The terms include the spin's multiplicity and the symmetry number, which for a complex and its clusters is that of its donors on the nearest ideal polyhedron, halved if it's chiral and its ligand isn't. A linear complex has the whole molecule's, if that is larger. Other forms, conformers and orbital degeneracy aren't counted. Solutes are at 1 mol/L, and water is the pure liquid.", "energies": "Final energies are single points by PySCF, in the def2-TZVPD basis with density fitting, in SMD's continuum of water at 25 °C, with SMD18's radii for Br and I and at least 2 Å for each metal. Elements past Kr have def2's scalar-relativistic core potentials, and there is no other relativity, no spin–orbit coupling and no counterpoise correction. The second continuum is C-PCM, with 1.2 times the van der Waals radii (1.32 Å for H, and at least 2.4 Å for metals) and no surface tensions. The values in a vacuum are on the same structures. There most ions with two or more negative charges don't bind their last electrons, which only the basis holds in. Open shells are unrestricted. Several fillings of the centre's open shell were tried where its levels lie close.", "water": "With outer waters, a water molecule's chemical potential is the step from (H₂O)₁₂ to (H₂O)₁₃, by the means of about 16 searches of each. Without them, it's that of one molecule in the continuum, at 55.34 mol/L.", "protons": "With outer waters, the proton's chemical potential is calculated, as the step from (H₂O)₁₂ to H⁺(H₂O)₁₂. Without them it isn't calculated: its hydration free energy is −1112.5 kJ/mol, which Tissandier and colleagues derived from measurements (as given by Kelly, Cramer and Truhlar, J. Phys. Chem. B 111, 408).", "properties": "Charges, spins and Wiberg's bond orders are of ωB97M-V's orbitals in SMD, in intrinsic atomic orbitals that are built on the free atoms' Hartree–Fock orbitals. The frontier levels are that calculation's too, where the lowest empty one is often a diffuse state, and the dipole is about the centre of mass.", "tests": "Of 464 species that were searched again with twice the starts, 13 came out over 14 kJ/mol lower with outer waters, which is 2.5 powers of ten in a constant, and 13 as much higher. The largest fall was 25 kJ/mol. Of 925 searches of outer waters on ions that had several, 1 ended over 25 kJ/mol above their middle one, or the lower of two. Such a stray is left out, but wouldn't be noticed in a complex with a ligand, which nearly always has only one. In 189 reactions with no outer waters, ωB97M-V/def2-QZVPPD was 2.9 kJ/mol from the main method on average (4.2% of their free energies' mean size). In 189 reactions with no outer waters, ωB97M-V by Psi4 was 0.9 kJ/mol from the main method on average (1.3% of their free energies' mean size).", "runs": "The runs below include those on rival forms, whose warnings needn't apply to the forms that are used."}, "doubts": ["Some of these results are doubtful; see the notes after them."], "results": [{"model": "with 12 outer waters", "equation": "[Cr(NO₃)(H₂O)₅]²⁺ ⇌ [Cr(NO₃)(OH)(H₂O)₄]⁺ + H⁺", "known_error": "Against 183 pKa values of complexes and oxoacids that were measured, or follow from measured constants, ωB97M-V's values with 12 outer waters were 1.6 powers of ten off on average (26% of their mean size), with a mean error of −0.3. The other methods' average misses were: PBE0-D3(BJ) 2.2, r²SCAN-D4 2.6, CCSD(T) 2.1 (on 81). Between like-charged cases that differ only in the ion or the ligand, the 1548 changes were off by 55% of their measured mean size, and 90% of the 1221 of a power of ten or more had the right sign. Within one oxidation state, the 563 changes were off by 80% of their measured mean size, and 85% of the 362 of a power of ten or more had the right sign. The check of ωB97M-V, whose marks were 2 powers of ten, 50% and 85%, was missed. For the 27 with this case's charges, the mean error was −0.4, with a standard deviation of 1.6. For the 7 with this ion, the mean error was −0.6, with a standard deviation of 1.5. Too few have this ligand to give an error for those.", "scatter": "Independent searches of one solute's outer waters scatter by about 6 kJ/mol, which here is a standard deviation of about 1.4 in the value.", "pKa": {"ωB97M-V": 0.7, "PBE0-D3(BJ)": -0.3, "r²SCAN-D4": -1.1}, "agreement": "The 3 methods differ in sign, and span 1.8. They share the structures and the model of the water, whose errors aren't in that spread."}, {"model": "with no outer waters", "equation": "[Cr(NO₃)(H₂O)₅]²⁺ ⇌ [Cr(NO₃)(OH)(H₂O)₄]⁺ + H⁺", "known_error": "Against 184 pKa values of complexes and oxoacids that were measured, or follow from measured constants, ωB97M-V's values with no outer waters were 3.7 powers of ten off on average (61% of their mean size), with a mean error of −1.6. The other methods' average misses were: PBE0-D3(BJ) 3.7, r²SCAN-D4 3.6, LC-ωPBE-D3(BJ) 3.8, CCSD(T) 4.3 (on 98). Between like-charged cases that differ only in the ion or the ligand, the 1583 changes were off by 91% of their measured mean size, and 87% of the 1256 of a power of ten or more had the right sign. Within one oxidation state, the 564 changes were off by 118% of their measured mean size, and 85% of the 363 of a power of ten or more had the right sign. The check of ωB97M-V, whose marks were 2 powers of ten, 50% and 85%, was missed. For the 27 with this case's charges, the mean error was −3.1, with a standard deviation of 2.6. For the 7 with this ion, the mean error was −4.5, with a standard deviation of 3.0. Too few have this ligand to give an error for those.", "pKa": {"ωB97M-V": -3.6, "PBE0-D3(BJ)": -1.1, "r²SCAN-D4": -2.7, "LC-ωPBE-D3(BJ)": -0.8}, "agreement": "The 4 methods agree in sign, and span 2.8, or 78% of ωB97M-V's value. They share the structures and the model of the water, whose errors aren't in that spread.", "in_another_continuum": {"ωB97M-V in C-PCM": -8.9}}], "free_energy's_parts_kJ_per_mol": {"ωB97M-V energy in a vacuum": 499.8, "ωB97M-V SMD solvation": 648.0, "the protons' cited hydration": -1112.5, "B3LYP-D4 nuclear motion, with spin and symmetry": -56.0, "total with no outer waters": -20.7, "ωB97M-V change to the model with outer waters": 25.0, "total with 12 outer waters": 4.3}, "species": [{"species": "[Cr(NO₃)(H₂O)₅]²⁺", "spin": "quartet", "spins_tried": ["quartet"], "ωB97M-V_⟨S²⟩": 3.765, "coordination_number": 6, "shape": "octahedral", "opposite_each_other": ["H₂O and H₂O", "H₂O and H₂O", "H₂O and O of NO₃"], "bonds_to_the_centre": [{"donor": "O of NO₃", "B3LYP-D4_lengths_Å": [1.971], "ωB97M-V_bond_orders": [0.42]}, {"donor": "H₂O", "B3LYP-D4_lengths_Å": [1.984, 1.999, 2.003, 2.003, 2.005], "ωB97M-V_bond_orders": [0.38, 0.36, 0.34, 0.35, 0.35]}], "ωB97M-V_charges_e": {"Cr": 1.61, "NO₃": -0.66, "H₂O, on average": 0.21}, "ωB97M-V_spin_on_the_centre": 2.94, "most_positive_proton": {"on": "O", "ωB97M-V_charge_e": 0.455, "B3LYP-D4_bond_length_Å": 0.974}, "ωB97M-V_levels_eV": {"highest filled": -11.188, "lowest empty": -0.474}, "ωB97M-V_dipole_D": 22.9, "ωB97M-V_SMD_solvation_energy_kJ_per_mol": -1063.1, "B3LYP-D4_zero_point_energy_kJ_per_mol": 377.3, "symmetry_number": 4, "searched": {"relaxations by the learned potential": 528, "constitutions ranked by DFT": 20, "forms that DFT began to relax": 7}, "B3LYP-D4_harmonic_wavenumbers_cm⁻¹": "74i 52 65 111 126 150 153 163 178 189 194 201 211 215 229 244 313 333 392 417 425 434 456 478 486 496 505 646 727 730 750 755 757 774 813 836 1057 1315 1514 1584 1586 1591 1591 1593 3476 3702 3704 3707 3712 3742 3779 3779 3781 3784", "B3LYP-D4_atoms_Å": "Cr 0.000 0.000 0.000; O -1.242 1.329 0.759; N -1.280 2.617 0.560; O -0.684 3.099 -0.408; O -1.930 3.280 1.351; O 1.566 1.066 0.638; O 0.059 0.907 -1.764; O 1.225 -1.453 -0.632; O -0.124 -0.943 1.763; O -1.579 -1.061 -0.632; H -0.112 1.870 -1.633; H -1.742 -1.923 -0.207; H 2.148 -1.210 -0.829; H 0.583 -1.573 1.991; H 2.136 0.666 1.319; H -0.304 -0.410 2.558; H 0.870 0.812 -2.294; H 0.916 -2.021 -1.360; H -1.677 -1.192 -1.592; H 2.151 1.463 -0.031", "its_clusters_with_outer_waters": [{"hydrogen_bonds_given_to_the_outer_waters": 9, "hydrogen_bonds_taken_from_them": 3, "ωB97M-V_charge_on_them_e": 0.7, "B3LYP-D4_bonds_to_the_centre_Å": {"O of NO₃": [1.997], "H₂O": [1.995, 1.996, 2.001, 2.004, 2.012]}, "ωB97M-V_chemical_potential_less_that_with_no_outer_waters_kJ_per_mol": -63.8}], "the_first_cluster's_B3LYP-D4_atoms_Å": "Cr 0.000 0.000 0.000; O -0.201 1.713 1.007; N -0.694 2.849 0.648; O -1.094 3.018 -0.506; O -0.733 3.733 1.503; O 1.983 0.202 0.110; O -0.004 0.869 -1.805; O 0.244 -1.801 -0.864; O -0.059 -0.890 1.785; O -1.986 -0.114 -0.222; H -0.417 1.754 -1.722; H -2.469 -0.346 0.627; H 0.568 -2.490 -0.210; H 0.346 -1.801 1.772; H 2.525 -0.529 0.538; H 0.300 -0.397 2.591; H 0.904 0.988 -2.205; H -0.605 -2.126 -1.283; H -2.243 -0.779 -0.911; H 2.407 0.412 -0.759; O -2.902 -0.681 2.182; H -3.462 -1.465 2.290; H -1.998 -0.975 2.406; O 1.155 -3.156 1.183; H 1.089 -4.095 1.489; H 2.086 -2.851 1.288; O 0.857 0.311 3.915; H 0.373 0.085 4.724; H 0.865 1.311 3.860; O 2.536 0.711 -2.489; H 2.451 -0.155 -2.959; H 3.117 1.280 -3.015; O 1.660 -1.711 -3.309; H 2.185 -2.499 -3.519; H 1.296 -1.863 -2.410; O 0.973 -5.739 2.020; H 0.625 -6.339 1.341; H 0.375 -5.853 2.776; O 1.120 2.958 3.659; H 2.000 2.902 3.214; H 0.500 3.265 2.971; O -0.893 -1.414 -4.421; H -1.034 -2.003 -5.178; H 0.047 -1.553 -4.156; O 3.521 -0.137 3.557; H 4.014 -0.370 4.358; H 2.572 -0.061 3.827; O -2.076 -2.061 -2.090; H -1.757 -1.865 -3.013; H -2.650 -2.840 -2.144; O 3.414 -1.648 1.337; H 4.291 -1.815 0.960; H 3.563 -1.182 2.202; O 3.586 2.458 2.503; H 3.702 1.559 2.887; H 4.316 2.983 2.864"}, {"species": "[Cr(NO₃)(OH)(H₂O)₄]⁺", "spin": "quartet", "spins_tried": ["quartet"], "ωB97M-V_⟨S²⟩": 3.767, "coordination_number": 6, "shape": "octahedral", "opposite_each_other": ["H₂O and H₂O", "H₂O and O of NO₃", "H₂O and OH"], "bonds_to_the_centre": [{"donor": "O of NO₃", "B3LYP-D4_lengths_Å": [2.01], "ωB97M-V_bond_orders": [0.37]}, {"donor": "OH", "B3LYP-D4_lengths_Å": [1.856], "ωB97M-V_bond_orders": [0.7]}, {"donor": "H₂O", "B3LYP-D4_lengths_Å": [2.03, 2.033, 2.033, 2.066], "ωB97M-V_bond_orders": [0.33, 0.32, 0.31, 0.27]}], "ωB97M-V_charges_e": {"Cr": 1.55, "NO₃": -0.7, "H₂O, on average": 0.17, "OH": -0.54}, "ωB97M-V_spin_on_the_centre": 2.9, "most_positive_proton": {"on": "O", "ωB97M-V_charge_e": 0.447, "B3LYP-D4_bond_length_Å": 0.973}, "ωB97M-V_levels_eV": {"highest filled": -10.286, "lowest empty": 0.157}, "ωB97M-V_dipole_D": 18.33, "ωB97M-V_SMD_solvation_energy_kJ_per_mol": -415.1, "B3LYP-D4_zero_point_energy_kJ_per_mol": 343.2, "symmetry_number": 1, "searched": {"relaxations by the learned potential": 176, "constitutions ranked by DFT": 10, "forms that DFT began to relax": 10}, "other_forms": [{"form": "[Cr(NO₃)(OH)(H₂O)₃]⁺", "spin": "quartet", "shape": "octahedral", "donors": {"O of NO₃": 2, "H₂O": 3, "OH": 1}, "free_energy_above_it_with_no_outer_waters_kJ_per_mol": {"ωB97M-V": 15.2, "PBE0-D3(BJ)": 13.8, "r²SCAN-D4": 13.4, "LC-ωPBE-D3(BJ)": 12.6}}], "B3LYP-D4_harmonic_wavenumbers_cm⁻¹": "109i 43 57 122 133 138 145 158 165 185 191 194 205 219 234 240 293 327 375 398 411 425 490 501 524 603 621 697 703 724 735 774 779 800 816 1082 1320 1500 1578 1584 1586 1592 3510 3716 3721 3724 3771 3784 3790 3797 3798", "B3LYP-D4_atoms_Å": "Cr 0.000 0.000 0.000; O -0.742 0.164 1.861; N -0.973 -0.751 2.743; O -1.221 -0.383 3.885; O -0.947 -1.945 2.416; O -1.780 0.682 -0.706; O 0.683 1.722 0.112; O 0.769 -0.142 -1.876; O -0.752 -1.905 -0.276; O 1.689 -0.813 0.779; H -1.759 1.572 -1.099; H -2.245 0.108 -1.340; H 0.624 2.114 0.997; H 1.108 0.692 -2.248; H 0.196 -0.534 -2.559; H -0.189 -2.536 -0.756; H -0.907 -2.283 0.619; H 1.948 -1.687 0.439; H 2.480 -0.249 0.729", "its_clusters_with_outer_waters": [{"hydrogen_bonds_given_to_the_outer_waters": 8, "hydrogen_bonds_taken_from_them": 4, "ωB97M-V_charge_on_them_e": 0.39, "B3LYP-D4_bonds_to_the_centre_Å": {"O of NO₃": [2.051], "OH": [1.916], "H₂O": [1.981, 1.996, 2.014, 2.058]}, "ωB97M-V_chemical_potential_less_that_with_no_outer_waters_kJ_per_mol": -45.9}], "the_first_cluster's_B3LYP-D4_atoms_Å": "Cr 0.000 0.000 0.000; O -0.944 0.183 1.811; N -1.055 -0.678 2.768; O -1.399 -0.261 3.868; O -0.827 -1.875 2.548; O -1.788 0.372 -0.849; O 0.381 1.878 0.043; O 0.991 -0.195 -1.721; O -0.402 -2.014 -0.120; O 1.645 -0.458 1.005; H -2.035 1.328 -0.891; H -2.125 -0.091 -1.666; H 0.665 2.219 0.912; H 1.548 0.595 -1.931; H 0.510 -0.465 -2.567; H 0.398 -2.562 -0.410; H -0.582 -2.275 0.811; H 2.356 -0.950 0.515; H 2.121 0.291 1.482; O 0.924 3.224 2.636; H 1.143 4.145 2.427; H -0.064 3.182 2.637; O 1.682 -3.452 -0.796; H 2.481 -2.941 -0.539; H 1.754 -3.570 -1.756; O -0.196 -0.859 -3.953; H -1.152 -0.957 -3.720; H 0.083 -1.731 -4.271; O -1.807 2.856 2.417; H -1.994 3.141 1.500; H -1.648 1.896 2.319; O 2.315 2.167 -1.691; H 1.567 2.244 -1.022; H 2.157 2.847 -2.363; O 4.398 2.329 0.079; H 4.727 3.239 0.133; H 3.707 2.344 -0.628; O -1.918 3.052 -0.452; H -1.922 3.744 -1.129; H -0.962 2.783 -0.322; O 4.656 -0.935 2.441; H 4.148 -0.103 2.538; H 5.583 -0.681 2.567; O 3.007 1.412 2.232; H 3.513 1.832 1.489; H 2.317 2.064 2.486; O 3.760 -1.762 0.005; H 4.218 -1.281 -0.701; H 4.234 -1.531 0.845; O -2.702 -1.006 -2.935; H -3.561 -0.786 -3.327; H -2.800 -1.887 -2.484; O -2.594 -3.215 -1.428; H -2.280 -4.023 -1.863; H -1.810 -2.855 -0.958"}], "notes_on_the_results": {"doubts": ["[Cr(NO₃)(OH)(H₂O)₄]⁺: It has an imaginary wavenumber of 109i cm⁻¹, which was counted as real, so it may not be a minimum."]}, "run_times": ["a search by a learned potential (OrbMol-v2, with a cheap continuum), with single points by B3LYP-D4 in C-PCM water in PySCF, 2 runs (3 to 23 atoms): 18 to 234 s each on 8 vCPUs (AMD EPYC, Intel Xeon).", "relaxation of the likeliest forms by B3LYP-D4 in C-PCM water, in PySCF, 3 runs (19 to 20 atoms): 147 to 1,188 s each on 8 vCPUs (AMD EPYC).", "a search by a learned potential (OrbMol-v2, with a cheap continuum), with single points and forces by B3LYP-D4 in C-PCM water in PySCF, 3 runs (22 to 23 atoms): 445 to 577 s each on 8 vCPUs (AMD EPYC).", "relaxation of the likeliest forms by B3LYP-D4 in C-PCM water, in PySCF (3 atoms): 17 s on 4 vCPUs (AMD EPYC).", "vibrations by B3LYP-D4 in C-PCM water, in PySCF (3 atoms): 5 s on 4 vCPUs (AMD EPYC).", "def2-TZVPD single points in PySCF, in four functionals in SMD water, and in ωB97M-V also in C-PCM and a vacuum, 8 runs (3 to 20 atoms): 11 to 931 s each on 4 vCPUs (AMD EPYC, Intel Xeon).", "vibrations by B3LYP-D4 in C-PCM water, in PySCF, 3 runs (16 to 20 atoms): 373 to 589 s each on 16 vCPUs (AMD EPYC).", "a search of outer waters by a learned potential (OrbMol-v2, with a cheap continuum), 2 runs (55 to 56 atoms): 709 to 1,297 s each on 32 vCPUs (AMD EPYC, Intel Xeon).", "relaxation with outer waters by B3LYP-D4 in C-PCM water, in PySCF (56 atoms): 1,407 s on 32 vCPUs (Intel Xeon).", "vibrations with outer waters by B3LYP-D4 in C-PCM water, in PySCF, 8 runs (55 to 56 atoms): 1,752 to 2,225 s each on 32 vCPUs (AMD EPYC, Intel Xeon).", "def2-TZVPD single points in PySCF, in three functionals in SMD water, 2 runs (55 to 56 atoms): 1,163 to 1,260 s each on 32 vCPUs (AMD EPYC, Intel Xeon).", "relaxation with outer waters by B3LYP-D4 in C-PCM water, in PySCF (55 atoms): 1,209 s on 16 vCPUs (AMD EPYC)."]}